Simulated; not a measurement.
{"formula": "MgZnSe2", "space_group": "R3m", "property": "doping limits", "method": {"name": "r²SCAN+rVV10 supercells of the charged native defects, at one k-point, corrected for their size, and set against HSE06's band edges", "program": "VASP 6.6.1, with our DFT code for the band edges and the permittivity, and pydefect 0.10.1 for the correction", "known_error": "Where two crystals' limits differed by 0.75 eV or more, the one with the lower value had reached the higher measured carrier density in 26 of 26 p-type pairs, mostly against three oxides, and 36 of 47 n-type ones, and in wide gaps the limits can be too hopeful by 0.7 eV or more."}, "notes": ["The limits are from vacancies of Mg, Zn and Se; interstitial Mg, Zn and Se; the antisites Se on Mg, Se on Zn, Mg on Se and Zn on Se. Net charges are in brackets, with any spin. With its electrons paired, each is taken at its usual charges, or, if it has none, at growing charges of both signs, up to one that is too great for it, and beyond 4 only as far as its ions' full charges lead. Unpaired electrons are tried where one of those states has a level for them. A listed state needn't be the defect's stable one anywhere in the gap, and at a high charge may include carriers that the host traps beside it. The supercell has 48 atoms, and its images lie 10.8 Å apart. There, at one mean-value k-point, away from Γ, VASP relaxed 73 defect structures with PBEsol, and then, with r²SCAN+rVV10, each defect's best at each charge that it held. A relaxation stops, often at its first step in the second functional, once it is predicted to gain under 4 meV more in the first or 8 meV in the second, and that gain is counted. One that runs out of steps may have up to 50 meV left. The size correction (after Kumagai and Oba) uses a static permittivity of 7.7 to 8.2 by axis.", "A limit is the Fermi level at which the first of these native defects costs nothing, and says nothing of whether a dopant dissolves or is shallow.", "The remaining notes are on the crystal's structure and ground state.", "The gap in r²SCAN+rVV10 is typically 20 to 30% too narrow, by our tests."], "caution": "Some of these results are doubtful; see the notes after them.", "structure": {"cell": {"a": 4.084, "c": 20.106}, "sites": [["Mg", "3a", 0, 0, 0], ["Zn", "3a", 0, 0, 0.5001], ["Se", "3a", 0, 0, 0.1279], ["Se", "3a", 0, 0, 0.6216]], "relaxed_in": "r²SCAN+rVV10", "starting_structure": "a calculated one from the Alexandria database"}, "values": {"host_band_gap_eV": 2.77, "p_type_limit_above_valence_band_eV": null, "n_type_limit_below_conduction_band_eV": -0.29, "growth_for_these_limits": "the best for each doping"}, "ground_state": {"method": "r²SCAN+rVV10", "program": "our DFT code", "energy_above_hull_meV_per_atom": 32, "magnetic_order": "none"}, "notes_on_the_results": {"notes": ["Aligned by the mean electrostatic potential, HSE06's valence-band top lies 0.33 eV below r²SCAN+rVV10's, and its conduction-band bottom 0.21 eV above r²SCAN+rVV10's, whose gap is 2.22 eV with the supercell's settings. The chemical potentials are bounded by the crystal's competing phases, calculated in our DFT code with r²SCAN+rVV10 at 0 K. Any lower form of its own formula is ignored. These energies put the crystal 32 meV per atom above its competing phases of other formulas, so it is taken as level with them, which narrows the chemical potentials' range or fixes them.", "p-type limit: not settled, since the whole cell rearranged around one form of Mg on Se (4+), which might pin first. The structures that did settle put it at −0.03 eV or more, counted from the valence-band top into the gap. Only with the Fermi level at that value would interstitial Mg (2+) cost nothing. This is with chemical potentials, counted from the elements at 0 K, of −2.88 eV for Mg, −1.59 eV for Zn and −0.07 eV for Se, in equilibrium with solid MgSe from the Materials Project, solid ZnSe from the Materials Project and solid MgSe₂ from the Materials Project.", "In that growth, with the Fermi level at the valence-band top, the formation energies, in the order in which the donors would pin it, are 0.07 eV for interstitial Mg (2+), 0.09 eV for interstitial Zn (2+), 0.57 eV for Se on Mg (2+), 0.71 eV for Se on Zn (2+), 0.76 eV for the Se vacancy (2+), 3.03 eV for Zn on Se (4+), 3.09 eV for Mg on Se (4+), 0.95 eV for Se on Mg (+, spin 1/2), 0.98 eV for Se on Zn (+, spin 1/2), 3.06 eV for Zn on Se (3+, spin 1/2), 3.25 eV for Mg on Se (3+, spin 1/2), 3.02 eV for Zn on Se (2+), 3.79 eV for Mg on Se (2+), 3.06 eV for interstitial Mg (+, spin 1/2), 4.37 eV for Zn on Se (+, spin 1/2) and 5.34 eV for Mg on Se (+, spin 1/2). Where a defect costs more at a greater charge, by these energies it never takes that charge with the Fermi level in the gap. Interstitial Mg (2+) has 4 Se at 2.45 to 2.48 Å.", "n-type limit: −0.29 eV, counted from the conduction-band bottom into the gap, and so inside the band. Only with the Fermi level there would the Zn vacancy (2−) cost nothing. In a gap this wide, the error in that edge leaves it open whether n-type doping is hindered. This is with chemical potentials, counted from the elements at 0 K, of −1.29 eV for Mg, 0.00 eV for Zn and −1.66 eV for Se, in equilibrium with elemental Zn, solid MgSe from the Materials Project and solid ZnSe from the Materials Project.", "In that growth, with the Fermi level at the conduction-band bottom, the formation energies, in the order in which the acceptors would pin it, are 0.58 eV for the Zn vacancy (2−), 0.60 eV for the Mg vacancy (2−), 2.37 eV for the Se vacancy (2−), 5.58 eV for Zn on Se (4−), 2.79 eV for Zn on Se (2−), 4.53 eV for Zn on Se (3−, spin 1/2), 6.35 eV for Mg on Se (4−), 3.37 eV for interstitial Se (2−), 3.48 eV for Se on Mg (2−), 5.26 eV for Mg on Se (3−, spin 1/2), 4.01 eV for Mg on Se (2−), 2.44 eV for the Mg vacancy (−, spin 1/2), 2.46 eV for the Zn vacancy (−, spin 1/2), 2.49 eV for the Se vacancy (−, spin 1/2), 2.67 eV for Zn on Se (−, spin 1/2), 3.38 eV for interstitial Se (−, spin 1/2), 3.86 eV for Mg on Se (−, spin 1/2) and 4.26 eV for Se on Mg (−, spin 1/2). Where a defect costs more at a greater charge, by these energies it never takes that charge with the Fermi level in the gap. Around the Zn vacancy (2−), its 4 nearest Se (at first 2.44 to 2.48 Å away) move about 0.05 Å inwards.", "HSE06 often falls short in a gap this wide. DD-RSH-CAM, a hybrid whose exact exchange follows the crystal's screening in r²SCAN, puts the band edges 3.6 eV apart, by our DFT code and without spin–orbit coupling. With its edges in place of HSE06's, the same defects would give an n-type limit of 0.11 eV. In our tests on four oxides and nitrides, published n-type limits lay within about 0.2 eV of DD-RSH-CAM's, and three p-type ones between the two hybrids'.", "Se on Mg (4+), Se on Mg (3+), Se on Zn (4+) and Se on Zn (3+) are left out, since each doesn't hold that charge here, and takes electrons from the valence band or from distant atoms. Se on Mg (4−) is left out, since it doesn't hold that charge here, and gives electrons to the conduction band or to distant atoms. Whether a defect holds a charge was tested only in PBEsol or r²SCAN, so a state that is left out might be held with the Fermi level between r²SCAN's band edge and HSE06's. The n-type limit lies beyond r²SCAN's own band edge, so such a state could pin the Fermi level sooner. A hole or an electron in a wide orbital that is made of a band's own states is taken to move with that band's edge from r²SCAN to HSE06. The formation energies above include that change, which is 0.21 eV for interstitial Mg (+, spin 1/2), 0.33 eV for the Mg vacancy (−, spin 1/2) and 0.33 eV for the Zn vacancy (−, spin 1/2).", "The remaining notes are on the crystal's structure and ground state.", "Another structure of this formula, one from Alexandria in space group Pna2_1, lies 8 meV per atom below the crystal."]}, "run_times": {"this_property": ["Our DFT code, r²SCAN single point, 2 runs (4 atoms): 5 s (108 k-points) and 8 s (500 k-points) on 4 vCPUs (AMD EPYC).", "Our DFT code, r²SCAN single point with band energies, 2 runs (4 atoms, 108 k-points): 4 s (bands at 3 k-points) and 6 s (bands at 68 k-points) on 4 vCPUs (AMD EPYC).", "Our DFT code, HSE06 single point (4 atoms, 108 k-points): 12 s on 16 vCPUs (AMD EPYC).", "Our DFT code, r²SCAN single point with band energies (4 atoms, 196 k-points, bands at 4 k-points): 4 s on 4 vCPUs (AMD EPYC).", "Our DFT code, r²SCAN DFPT Γ-point phonons, permittivity and Born charges with their ground state (4 atoms, 196 k-points, further k-points of its own for the field's response): 30 s on 4 vCPUs (AMD EPYC).", "pydefect, finite-size charge corrections, 107 runs: 2 to 4 s each on 4 vCPUs, summing to 4.2 min.", "Our DFT code, r²SCAN DFPT permittivity and Born charges with their ground state (4 atoms, 196 k-points, further k-points of its own for the field's response): 39 s on 4 vCPUs (AMD EPYC).", "Our DFT code, RPA@r²SCAN dielectric matrix at one q-point with its ground state (4 atoms, 4 k-points, 869 empty bands, 150 eV screening cutoff): 8 s on 4 vCPUs (AMD EPYC).", "Our DFT code, DD-RSH-CAM single point (4 atoms, 108 k-points): 13 s on 16 vCPUs (AMD EPYC).", "Its runs, timed or not, include those on the perfect crystal, and any on an element, but not those behind its hull of competing phases."]}}